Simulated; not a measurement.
{"material": "amorphous SiO₂/largely crystalline HfO₂ with an oxide layer of 50% Pa and 50% Ti, at 3.6×10¹⁴ cations/cm²", "family": "thinner and thicker dipole layers between amorphous silica and largely crystalline hafnia", "design": {"dopant": "Pa", "codopant": "Ti", "share": 50, "cations": 4}, "added_cations_1e14_per_cm2": {"Pa": 1.81, "Ti": 1.81}, "method": "Learned potentials made this structure. NEP89 quenched the two films, and PET-MAD relaxed them, and then, with every mass set to 25 u, melted the middle of the stack at 5000 K, held it at 3200 K for 4.5 ps, cooled it to 1400 K in 9 ps and then to 100 K, and relaxed it. r²SCAN at 500 eV (PAW, Γ point, dipole correction) then relaxed it for up to 12 steps, towards 0.12 eV/Å. Atoms tagged 0 stayed where the potentials put them, and those tagged 2 moved as one body. The undoped stacks' and crystalline oxides' values were calculated beforehand in the DFT code, with the same PAW files. A threshold shift is the vacuum step of a blank, which is the same stack with a layer of HfO₂, less this stack's. The blank's layer has as many cations as this one. What HSE06 adds to the blank is taken from a blank with eight. No cell was tested for whether bonds still join the silica to the hafnia.", "check_against_measurements": "At this dose the method failed its check. With La, Al and Y, mean shifts from the blank were 0.165 V off, where predicting no shift gives 0.166, though the three came out in the measured order. From the stack with no layer, which wasn't the check's zero, they were 0.05 V off. The measured values were interpolated or scaled from other doses, and the other elements and quantities are unchecked at this one. No measured shift was compared for Pa. Measured with Ti alone, in other stacks: about +0.25 V for 1 nm of its oxide (Maeng et al., Applied Physics Letters 96, 082905, 2010).", "limits": "There is no silicon channel, gate metal or fixed charge, and the layer was put at the interface by hand. The potentials have no explicit long-range electrostatics. PET-MAD's energies favour large dipoles more than r²SCAN's do, so it probably exaggerates differences between layers. The slab's free faces can set its gap. The melt's height is fixed by an assumed volume for each oxide, which the added thickness mostly repeats.", "note": "This is one small glass. Its step scatters from glass to glass by 0.6 to 1.2 V, depending on the layer, so only the mean of many is a prediction. A state's shares are as the DFT code divides it among the atoms, and another division would give other shares.", "zero_of_the_shifts": "The blank only adds HfO₂ to HfO₂, which should shift nothing, yet its vacuum step lies 0.21 ± 0.05 V from that of the stack with no layer, for an unknown cause. So the zero of these shifts is unsure by about that much, and those from the blank were mostly more negative than the measured ones. This layer's mean shift is negative from the blank and positive from the stack with no layer, so the calculation doesn't show which way it moves a threshold.", "threshold_shift_of_all_cells_V": {"mean": -0.113, "standard_error": 0.058, "cells": 128, "mean_from_the_stack_with_no_layer": 0.1}, "r2SCAN": {"vacuum_step_hafnia_less_silica_eV": -0.364, "slab_gap_eV": 2.865, "highest_filled_state_shares": {"Si": 0.0, "O": 0.95, "Hf": 0.04, "Ti": 0.01, "Pa": 0.0}, "lowest_empty_state_shares": {"Si": 0.0, "O": 0.1, "Hf": 0.0, "Ti": 0.02, "Pa": 0.88}, "threshold_shift_V": -0.324, "largest_force_left_eV_per_angstrom": 0.056, "dopants": {"Pa": {"effective_coordination_number": 5.11, "oxygen_bond_angstrom": 2.165, "share_of_its_oxygens_on_Si": 0.09, "share_of_its_oxygens_on_Hf": 0.73}, "Ti": {"effective_coordination_number": 4.91, "oxygen_bond_angstrom": 1.913, "share_of_its_oxygens_on_Si": 0.33, "share_of_its_oxygens_on_Hf": 0.44}}, "Si_O_Si_bridges": 43, "oxygens_on_one_Si": 10, "O_O_bonds": 0}, "structure_from_the_learned_potentials": {"cell_angstrom": [10.5, 10.5, 28.0], "elements": "Si O O O O O O O O O Si O Si O O Si Si Si O O O O Si O O O O O Si O O Si O O O Si Si O O O O O O O O Si O Si O O Si Si Si O Si Si Si Si O O Si O O Si O O O Si O O Si O O O Hf Hf Hf O O Hf Hf O O O O Hf O O O Hf O O Hf O O O Hf O O Hf Hf Hf O Hf O O O O Hf O Hf O O O Hf Hf O O O O Hf O Hf O Hf O O O O Hf O O O O O O O Hf O O O O Hf Hf O O O O O Ti O O O Pa Ti Pa O", "tags": "1011111110001011000010010010010011111100010010001011111110001100110001112112111111112222111212121212212112212222211121222121221212221121112112221111111111111", "positions_angstrom": [[9.55, 3.191, 13.949], [1.604, 3.578, 8.643], [9.712, 3.881, 10.096], [1.378, 2.531, 10.866], [7.108, 3.526, 10.825], [8.066, 9.632, 9.755], [8.808, 1.573, 9.885], [7.36, 5.752, 12.089], [5.5, 9.768, 10.63], [5.848, 6.997, 9.005], [1.526, 3.075, 7.109], [8.261, 9.441, 5.378], [8.656, 2.882, 10.849], [1.726, 1.472, 7.044], [9.883, 6.802, 11.834], [0.882, 6.74, 11.157], [8.939, 3.014, 6.024], [4.393, 4.19, 7.051], [9.164, 0.213, 7.501], [5.529, 4.785, 5.993], [3.895, 1.44, 10.132], [5.599, 0.946, 6.207], [9.341, 0.075, 5.884], [7.442, 0.324, 12.071], [7.541, 5.536, 7.563], [2.897, 3.779, 6.446], [4.134, 2.296, 14.365], [0.413, 10.182, 5.622], [8.28, 0.438, 8.822], [2.12, 7.006, 12.18], [4.138, 5.215, 8.284], [7.196, 8.347, 6.01], [1.268, 5.281, 10.57], [7.479, 8.227, 11.781], [2.643, 0.791, 12.351], [6.996, 0.298, 13.654], [2.105, 8.569, 9.189], [3.166, 4.769, 14.158], [1.435, 9.415, 7.862], [3.192, 10.084, 5.974], [8.231, 4.339, 5.321], [6.823, 1.791, 14.209], [5.116, 2.912, 7.747], [6.744, 0.899, 8.537], [8.337, 6.69, 9.782], [7.1, 5.345, 6.003], [7.702, 2.66, 7.048], [7.386, 6.855, 8.506], [3.261, 7.358, 9.212], [7.171, 6.848, 5.323], [0.833, 3.823, 10.045], [4.481, 6.282, 9.391], [2.836, 1.966, 11.279], [9.161, 2.777, 12.398], [4.258, 10.391, 9.776], [8.325, 6.901, 11.391], [7.082, 9.626, 11.053], [1.708, 10.411, 6.605], [7.702, 8.119, 7.54], [9.097, 1.572, 5.233], [4.067, 3.621, 13.434], [3.129, 0.367, 15.645], [4.488, 10.1, 8.203], [6.295, 1.896, 7.345], [0.868, 7.87, 9.967], [5.572, 4.266, 13.025], [5.653, 8.899, 6.028], [4.717, 10.113, 6.594], [10.487, 3.394, 6.535], [3.568, 3.239, 11.956], [6.211, 4.693, 11.549], [4.988, 5.437, 10.742], [4.642, 6.008, 22.767], [1.409, 6.548, 14.824], [3.727, 0.072, 13.801], [6.08, 9.512, 21.24], [1.952, 9.201, 16.035], [8.426, 1.099, 17.31], [3.563, 6.034, 19.179], [1.532, 0.812, 18.624], [2.279, 7.469, 18.64], [3.254, 8.53, 17.326], [0.767, 0.232, 16.847], [6.101, 4.153, 16.082], [2.2, 6.01, 22.716], [0.83, 2.511, 21.235], [9.892, 9.51, 22.767], [4.966, 0.761, 20.949], [0.906, 5.767, 19.144], [6.19, 4.318, 18.204], [8.639, 8.792, 17.094], [10.214, 7.761, 20.952], [6.898, 0.808, 18.501], [4.967, 7.76, 20.954], [2.388, 5.636, 16.977], [10.216, 4.261, 20.951], [7.564, 2.591, 15.864], [2.2, 2.511, 22.708], [6.252, 2.534, 19.215], [8.746, 4.259, 22.344], [6.083, 2.51, 21.245], [9.778, 4.6, 18.487], [9.892, 6.01, 22.767], [9.394, 10.39, 15.934], [4.329, 3.615, 17.93], [4.966, 4.259, 20.953], [2.242, 0.758, 20.753], [5.935, 1.482, 16.83], [0.831, 6.011, 21.241], [2.2, 9.514, 22.714], [3.494, 4.258, 22.341], [7.451, 2.513, 22.723], [7.494, 4.256, 20.76], [8.093, 3.734, 17.706], [2.627, 4.447, 18.575], [3.966, 2.06, 16.542], [7.494, 0.766, 20.76], [0.827, 2.758, 19.033], [7.493, 7.76, 20.759], [4.641, 9.51, 22.764], [3.494, 0.759, 22.339], [3.344, 1.086, 18.146], [6.08, 6.009, 21.243], [8.301, 4.096, 14.596], [3.495, 7.759, 22.342], [7.45, 9.514, 22.714], [8.933, 6.37, 18.351], [2.244, 4.262, 20.754], [2.215, 3.149, 16.493], [8.745, 7.76, 22.343], [9.894, 2.509, 22.764], [10.214, 0.76, 20.949], [6.763, 6.806, 16.631], [0.068, 8.965, 15.062], [4.641, 2.508, 22.767], [6.421, 9.434, 18.99], [0.777, 7.783, 17.225], [7.381, 7.655, 18.411], [7.451, 6.011, 22.716], [4.812, 6.805, 14.167], [6.274, 6.069, 19.117], [2.243, 7.76, 20.758], [0.831, 9.51, 21.239], [8.746, 0.76, 22.343], [2.848, 9.659, 10.121], [0.465, 3.909, 14.158], [1.222, 9.432, 19.209], [9.419, 1.892, 14.996], [8.013, 9.985, 14.579], [2.866, 6.85, 13.818], [8.482, 6.829, 14.485], [5.563, 10.035, 13.627], [10.417, 4.872, 16.644], [6.564, 5.913, 14.741], [1.608, 4.61, 15.585], [9.812, 7.095, 16.011], [2.872, 8.758, 14.205]]}, "structure_after_r2SCAN": {"cell_angstrom": [10.5, 10.5, 28.0], "elements": "Si O O O O O O O O O Si O Si O O Si Si Si O O O O Si O O O O O Si O O Si O O O Si Si O O O O O O O O Si O Si O O Si Si Si O Si Si Si Si O O Si O O Si O O O Si O O Si O O O Hf Hf Hf O O Hf Hf O O O O Hf O O O Hf O O Hf O O O Hf O O Hf Hf Hf O Hf O O O O Hf O Hf O O O Hf Hf O O O O Hf O Hf O Hf O O O O Hf O O O O O O O Hf O O O O Hf Hf O O O O O Ti O O O Pa Ti Pa O", "tags": "1011111110001011000010010010010011111100010010001011111110001100110001112112111111112222111212121212212112212222211121222121221212221121112112221111111111111", "positions_angstrom": [[9.475, 3.28, 13.905], [1.604, 3.578, 8.643], [9.675, 3.905, 10.036], [1.312, 2.531, 10.844], [7.068, 3.558, 10.784], [8.065, 9.636, 9.749], [8.796, 1.594, 9.865], [7.318, 5.777, 12.071], [5.48, 9.768, 10.607], [5.848, 6.997, 9.005], [1.526, 3.075, 7.109], [8.261, 9.441, 5.378], [8.62, 2.916, 10.807], [1.726, 1.472, 7.044], [9.857, 6.808, 11.828], [0.848, 6.747, 11.136], [8.939, 3.014, 6.024], [4.393, 4.19, 7.051], [9.164, 0.213, 7.501], [5.529, 4.785, 5.993], [3.843, 1.441, 10.106], [5.599, 0.946, 6.207], [9.341, 0.075, 5.884], [7.406, 0.37, 12.018], [7.541, 5.536, 7.563], [2.897, 3.779, 6.446], [4.058, 2.349, 14.313], [0.413, 10.182, 5.622], [8.28, 0.438, 8.822], [2.088, 7.052, 12.139], [4.138, 5.215, 8.284], [7.196, 8.347, 6.01], [1.233, 5.286, 10.559], [7.457, 8.25, 11.762], [2.59, 0.814, 12.321], [6.934, 0.396, 13.59], [2.087, 8.564, 9.184], [3.093, 4.819, 14.1], [1.435, 9.415, 7.862], [3.192, 10.084, 5.974], [8.231, 4.339, 5.321], [6.75, 1.895, 14.116], [5.116, 2.912, 7.747], [6.744, 0.899, 8.537], [8.334, 6.697, 9.781], [7.1, 5.345, 6.003], [7.702, 2.66, 7.048], [7.386, 6.855, 8.506], [3.248, 7.364, 9.179], [7.171, 6.848, 5.323], [0.796, 3.833, 10.026], [4.469, 6.296, 9.381], [2.78, 1.982, 11.246], [9.11, 2.838, 12.358], [4.23, 10.392, 9.772], [8.299, 6.921, 11.388], [7.059, 9.645, 11.031], [1.708, 10.411, 6.605], [7.702, 8.119, 7.54], [9.097, 1.572, 5.233], [3.993, 3.672, 13.378], [3.078, 0.436, 15.623], [4.488, 10.1, 8.203], [6.295, 1.896, 7.345], [0.837, 7.863, 9.936], [5.509, 4.302, 12.995], [5.653, 8.899, 6.028], [4.717, 10.113, 6.594], [10.487, 3.394, 6.535], [3.506, 3.272, 11.901], [6.175, 4.713, 11.531], [4.952, 5.462, 10.738], [4.548, 6.126, 22.698], [1.329, 6.62, 14.768], [3.67, 0.14, 13.785], [5.987, 9.629, 21.171], [1.882, 9.285, 15.989], [8.326, 1.172, 17.26], [3.484, 6.153, 19.119], [1.436, 0.937, 18.562], [2.199, 7.591, 18.589], [3.197, 8.64, 17.281], [0.704, 0.34, 16.773], [6.029, 4.225, 16.001], [2.107, 6.128, 22.646], [0.737, 2.628, 21.166], [9.799, 9.627, 22.698], [4.872, 0.878, 20.88], [0.833, 5.873, 19.066], [6.128, 4.426, 18.13], [8.581, 8.861, 17.016], [10.121, 7.878, 20.883], [6.789, 0.908, 18.446], [4.874, 7.876, 20.884], [2.33, 5.706, 16.898], [10.123, 4.378, 20.882], [7.468, 2.656, 15.805], [2.107, 2.628, 22.639], [6.175, 2.648, 19.141], [8.653, 4.376, 22.275], [5.99, 2.627, 21.176], [9.722, 4.674, 18.42], [9.799, 6.127, 22.697], [9.33, 10.488, 15.891], [4.266, 3.741, 17.847], [4.873, 4.376, 20.883], [2.148, 0.875, 20.684], [5.85, 1.584, 16.763], [0.738, 6.128, 21.172], [2.107, 9.631, 22.644], [3.4, 4.375, 22.272], [7.358, 2.63, 22.654], [7.401, 4.373, 20.691], [8.028, 3.833, 17.635], [2.57, 4.564, 18.531], [3.876, 2.155, 16.494], [7.4, 0.883, 20.691], [0.714, 2.89, 18.954], [7.4, 7.877, 20.69], [4.548, 9.626, 22.695], [3.401, 0.876, 22.269], [3.253, 1.209, 18.109], [5.987, 6.126, 21.173], [8.212, 4.174, 14.527], [3.402, 7.876, 22.273], [7.357, 9.631, 22.644], [8.887, 6.471, 18.252], [2.15, 4.379, 20.685], [2.124, 3.215, 16.42], [8.652, 7.877, 22.274], [9.801, 2.626, 22.695], [10.121, 0.877, 20.88], [6.704, 6.835, 16.586], [-0.017, 9.027, 15.026], [4.548, 2.625, 22.698], [6.35, 9.528, 18.92], [0.737, 7.879, 17.155], [7.313, 7.741, 18.358], [7.358, 6.128, 22.646], [4.744, 6.85, 14.092], [6.2, 6.176, 19.054], [2.15, 7.877, 20.689], [0.738, 9.628, 21.17], [8.653, 0.877, 22.274], [2.831, 9.643, 10.122], [0.39, 3.994, 14.084], [1.12, 9.556, 19.133], [9.341, 1.994, 14.963], [7.958, 10.113, 14.531], [2.818, 6.921, 13.79], [8.372, 6.913, 14.446], [5.505, 10.13, 13.576], [10.358, 4.969, 16.581], [6.504, 5.962, 14.706], [1.542, 4.688, 15.526], [9.751, 7.184, 15.972], [2.814, 8.821, 14.18]]}, "run_times": ["melt and quench of 2 cells with the learned potential PET-MAD, 64 runs (157 atoms): 2,881 to 5,072 s each on 4 vCPUs (AMD EPYC, Intel Xeon).", "r²SCAN relaxation, 128 runs (157 atoms): 194 to 1,286 s each on 16 vCPUs (AMD EPYC, Intel Xeon).", "HSE06 single point, 4 runs (157 atoms): 409 to 692 s each on 16 vCPUs (AMD EPYC)."]}